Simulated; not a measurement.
{"formula": "Y4CoAg3", "space_group": "P4/mmm", "property": "magnetocrystalline anisotropy and orbital moments", "method": {"name": "r²SCAN with spin–orbit coupling, in the projected form, by second variation, summed by tetrahedra", "program": "dft", "known_error": "On 20 ferromagnetic metals in our tests, given their measured structures and orders, it had the measured easy direction for 16 and the anisotropy constant within a factor of two for 10, but another order can reverse its sign. r²SCAN has no unique form for spins that can tilt. On 60 random magnets with small cells, in the DFT code but with smearing, older PAW data and coarser k-meshes, the spin–orbit part in its multicollinear form, which we trust less, differed from the projected form's by a median of 21%, and had the other sign for 6. In the projected form, second variation came within 10% of self-consistent runs for 56 of the 58 of those that had both."}, "notes": ["The anisotropy is for 0 K, and includes the dipolar energy. We haven't tested the orbital moments against measurements.", "An element's sites are numbered as they come in the structure.", "The remaining notes are on the crystal's structure and ground state.", "r²SCAN puts the magnetic metals Cr, Fe and Co too low in energy beside many of their compounds, so one that has been made can seem unstable, most of all where that element is among its competing phases.", "r²SCAN can give a metal moments that are too large, or that the real one lacks, and can choose the wrong order."], "caution": "The crystal's structure or ground state is in some doubt; see the notes after the results.", "values": {"anisotropy_constant_MJ_per_m3": -0.05, "anisotropy_energy_meV_per_magnetic_atom": -0.057, "easy_plane_at_right_angles_to": "c", "direction_is_clear_of_the_k_point_error": true, "spin_magnetisation_T": 0.06, "orbital_moments_μB": {"spins along c": {"Y1": -0.006, "Co": 0.062}, "spins along a": {"Y1": -0.006, "Co": 0.066}}}, "structure": {"cell": {"a": 3.551, "c": 14.456}, "sites": [["Y", "2g", 0, 0, 0.1127], ["Y", "2g", 0, 0, 0.3722], ["Co", "1c", 0.5, 0.5, 0], ["Ag", "1d", 0.5, 0.5, 0.5], ["Ag", "2h", 0.5, 0.5, 0.2434]], "relaxed_in": "r²SCAN", "starting_structure": "a calculated one from the Alexandria database"}, "ground_state": {"method": "r²SCAN", "program": "dft", "energy_above_hull_meV_per_atom": 5, "magnetic_order": "ferromagnetic", "kind_of_order_is_decided_in_this_method": false}, "notes_on_the_results": {"notes": ["Spin–orbit coupling is added to the collinear state by second variation. In r²SCAN the spin moments within atomic spheres are Y1 −0.14, Co 1.62 μB.", "The spins lie in the plane at right angles to c. Along c they cost 0.057 meV per magnetic atom more, so K = −0.050 MJ/m³, to within about 0.006 from the k-points and how they are summed.", "In meV per magnetic atom, the energy along a less that along c is made of −0.048 from spin–orbit coupling in second variation with smearing, −0.001 from removing the smearing and −0.008 from the dipolar fields between the atoms (without a sample's shape). Half the change in each element's spin–orbit energy is Y −0.002, Co −0.048, Ag +0.002. That splits what two elements cause together equally between them, and would add up to the first part if second order were exact.", "Orbital moments are means over a site's atoms, projected on orthogonalised (Löwdin) atomic orbitals, in second variation, and positive where parallel to the atom's spin.", "The anisotropy field 2|K|/M would be 1.98 T, but no field, magnetic hardness or energy product is given as a value where μ₀M is under 0.2 T.", "The dipolar part is summed over the spin density of the run without spin–orbit coupling. It leaves out each atom's field on itself, taking an atom to be all the points that lie nearest to it. With touching spheres as the atoms, it would be −0.007 meV per magnetic atom, in place of −0.008.", "In its projected form, r²SCAN sees the spin density only along the direction that is being tested, so a tilt of the spins away from that direction has no exchange field.", "The finest k-mesh has 2,904 points. The directions' energies are summed on it by tetrahedra, which have no smearing but converge more slowly with the k-mesh. The density, the spin and orbital moments and the elements' shares have a Gaussian smearing of 0.1 eV. The PAW data and the cutoff, of 561 eV, are the defaults of the DFT code.", "The remaining notes are on the crystal's structure and ground state.", "The magnetic order is undecided, since the lowest states are too close to rank with confidence."]}, "run_times": {"this_property": ["r²SCAN single point (8 atoms, 363 k-points, spin-polarised): 22 s on 4 vCPUs (Intel Xeon).", "NumPy and SciPy, dipolar sum over the spin density: 3 s on 4 vCPUs (Intel Xeon).", "r²SCAN single point with force-theorem magnetic anisotropy, continued from the converged state (8 atoms, 363 k-points, 2,904-point k-mesh for the non-self-consistent bands, spin-polarised): 3.6 min on 4 vCPUs (Intel Xeon).", "Together these used 16 vCPU-minutes."]}}